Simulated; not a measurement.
{"formula": "CuAl3As2Se2", "space_group": "P-4m2", "property": "shifts of the vibrations at Γ with pressure", "method": {"name": "harmonic modes at Γ, from force constants by perturbation theory in r²SCAN, in cells with 2% less and more volume, with the shape and atoms relaxed", "program": "The DFT code, with our own scripts for the modes and their slopes", "known_error": "In our tests on 14 insulators without moments, half of 62 measured slopes, all under 10 cm⁻¹ per GPa, were met within 0.4, and nine in ten within 1.1."}, "notes": ["A Grüneisen parameter is −d ln ν/d ln V, and a slope is that times the frequency over the bulk modulus, both at zero pressure and 0 K.", "In our tests, two codes' Grüneisen parameters differed by up to 0.15 for lines above 170 cm⁻¹, and mostly by up to 0.4 for those from 90 to 150, and none under 90 was compared. For a line near 90 cm⁻¹ that pressure softens fast, they were −5.9 and −4.4.", "Polar modes are taken at their transverse frequencies.", "The remaining notes are on the crystal's structure and ground state.", "r²SCAN puts Cu's and Ag's filled d levels too high, so such a compound's gap is typically 0.6 to 1.1 eV too narrow, and can close."], "structure": {"cell": {"a": 3.972, "c": 11.271}, "sites": [["Cu", "1a", 0, 0, 0], ["Al", "1d", 0, 0, 0.5], ["Al", "2f", 0.5, 0.5, 0.2469], ["As", "2g", 0, 0.5, 0.3728], ["Se", "2g", 0, 0.5, 0.8779]], "relaxed_in": "r²SCAN", "starting_structure": "a calculated one, made by putting other elements into a structure from the Materials Project or the Crystallography Open Database and relaxing it with the learned potential PET-OMat"}, "values": {"highest_mode_slope_cm-1_per_GPa": 5.1, "highest_mode_gruneisen_parameter": 0.94, "least_gruneisen_parameter_of_modes_from_50_cm-1": -1.0, "modes": [{"frequency_cm-1": 61, "symmetry": "E", "allowed_in": "Raman and infrared", "gruneisen_parameter": -0.8, "slope_cm-1_per_GPa": -0.6, "kinetic_energy_and_motion": "Cu 43%, Se 33%, As 15%"}, {"frequency_cm-1": 83, "symmetry": "E", "allowed_in": "Raman and infrared", "gruneisen_parameter": -0.5, "slope_cm-1_per_GPa": -0.5, "kinetic_energy_and_motion": "As 44%, Se 28%, Al 27%"}, {"frequency_cm-1": 102, "symmetry": "E", "allowed_in": "Raman and infrared", "gruneisen_parameter": -1.0, "slope_cm-1_per_GPa": -1.4, "kinetic_energy_and_motion": "As 51%, Al 27%, Se 21%"}, {"frequency_cm-1": 122, "symmetry": "B2", "allowed_in": "Raman and infrared", "gruneisen_parameter": 1.9, "slope_cm-1_per_GPa": 3.1, "kinetic_energy_and_motion": "Cu 62%, As 29%"}, {"frequency_cm-1": 135, "symmetry": "A1", "allowed_in": "Raman", "gruneisen_parameter": 1.6, "slope_cm-1_per_GPa": 3.0, "kinetic_energy_and_motion": "Se 60%, As 25%"}, {"frequency_cm-1": 178, "symmetry": "B2", "allowed_in": "Raman and infrared", "gruneisen_parameter": 1.85, "slope_cm-1_per_GPa": 4.5, "kinetic_energy_and_motion": "Se 56%, Cu 24%, As 16%; stretches Cu–Se"}, {"frequency_cm-1": 184, "symmetry": "E", "allowed_in": "Raman and infrared", "gruneisen_parameter": 2.84, "slope_cm-1_per_GPa": 7.1, "kinetic_energy_and_motion": "Se 57%, Cu 41%; stretches Cu–Se"}, {"frequency_cm-1": 212, "symmetry": "A1", "allowed_in": "Raman", "gruneisen_parameter": 1.16, "slope_cm-1_per_GPa": 3.3, "kinetic_energy_and_motion": "As 66%, Se 33%"}, {"frequency_cm-1": 311, "symmetry": "E", "allowed_in": "Raman and infrared", "gruneisen_parameter": 1.77, "slope_cm-1_per_GPa": 7.5, "kinetic_energy_and_motion": "Al 74%, Se 26%; stretches Al–Se"}, {"frequency_cm-1": 338, "symmetry": "E", "allowed_in": "Raman and infrared", "gruneisen_parameter": 1.41, "slope_cm-1_per_GPa": 6.5, "kinetic_energy_and_motion": "Al 73%, As 27%"}, {"frequency_cm-1": 354, "symmetry": "E", "allowed_in": "Raman and infrared", "gruneisen_parameter": 1.16, "slope_cm-1_per_GPa": 5.6, "kinetic_energy_and_motion": "Al 73%, As 27%"}, {"frequency_cm-1": 373, "symmetry": "B2", "allowed_in": "Raman and infrared", "gruneisen_parameter": 1.03, "slope_cm-1_per_GPa": 5.2, "kinetic_energy_and_motion": "Al 78%, As 19%"}, {"frequency_cm-1": 402, "symmetry": "B2", "allowed_in": "Raman and infrared", "gruneisen_parameter": 0.92, "slope_cm-1_per_GPa": 5.0, "kinetic_energy_and_motion": "Al 94%"}, {"frequency_cm-1": 404, "symmetry": "A1", "allowed_in": "Raman", "gruneisen_parameter": 0.94, "slope_cm-1_per_GPa": 5.1, "kinetic_energy_and_motion": "Al 84%; stretches Al–Se"}], "bulk_modulus_GPa": 74, "percent_change_of_axes_for_1_percent_of_volume": {"a": 0.32, "c": 0.35}}, "ground_state": {"method": "r²SCAN", "program": "dft", "energy_above_hull_meV_per_atom": 10, "magnetic_order": "none"}, "notes_on_the_results": {"notes": ["A separate calculation of its harmonic spectrum, by frozen waves, found no imaginary mode at its own wavevectors."]}, "run_times": {"this_property": ["r²SCAN relaxation in a fixed cell, 5 runs (8 atoms, 200 k-points): from 30 s (1 step) to 89 s (4 steps) on 4 vCPUs (Intel Xeon), summing to 4.8 min.", "r²SCAN DFPT Γ-point phonons with their ground state, 3 runs (8 atoms, 128 k-points): 24 to 30 s each on 16 vCPUs (Intel Xeon), summing to 79 s.", "Together these used 40 vCPU-minutes."]}}